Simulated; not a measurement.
{"formula": "La4NiIn", "space_group": "P2_1/m", "property": "electric field gradients and quadrupole couplings", "method": {"name": "r²SCAN", "program": "our DFT code", "known_error": "In our tests on 74 crystals, none a known magnet or with a U, 83 quadrupole couplings lay typically 10% from the measured ones, but small ones can be far off, and in four salts with nearly degenerate d orbitals Fe's Mössbauer splittings were mostly 1.6 to 3 times too large."}, "notes": ["The gradients are for atoms at rest. Vzz is the tensor's principal value of largest size. A coupling is the size of eQVzz/h, for the isotope's tabulated quadrupole moment Q (Stone, IAEA, INDC(NDS)-0833, 2021). A site's number counts its element's sites in the structure's order.", "Spin–orbit coupling is left out, which can move the gradients at and beside In. In our tests it moved some heavy elements' by next to nothing, and Bi's in Bi₂Se₃ by over half.", "The gradient at Ni is less sure than the known error says. In our repeats of gradients over 0.3 × 10²¹ V/m² that passed our other checks, our DFT code's and VASP's sizes differed by over a quarter at 17 of 48 sites of Ni and 12 of 44 of Ir, against 4% of all others.", "At La1, La2, La3 and Ni, a coarser mesh of k-points may change the gradient by up to a quarter, or by 0.04 × 10²¹ V/m² where it is small.", "The gradients are those of the magnetic state, whose order, uneven filling of the orbitals or slight distortion can give a site a gradient or an asymmetry that the structure's symmetry forbids. Where it makes a site's atoms differ, the largest is given. An NQR line leaves out the hyperfine field of that order, which would split it."], "caution": "The crystal's structure or ground state is in some doubt; see the notes after the results.", "structure": {"cell": {"a": 5.934, "b": 7.209, "c": 8.788, "beta": 102.66}, "sites": [["La", "2e", 0.1049, 0.25, 0.0379], ["La", "2e", 0.7884, 0.25, 0.6107], ["La", "4f", 0.3657, 0.5061, 0.7739], ["Ni", "2e", 0.6444, 0.25, 0.9492], ["In", "2e", 0.2254, 0.25, 0.4196]], "relaxed_in": "r²SCAN", "starting_structure": "a calculated one from the Alexandria database"}, "values": {"sites": {"La1": {"Vzz_1e21_V_per_m2": -3.81, "asymmetry": 0.02, "isotope": "139La", "quadrupole_coupling_size_MHz": 19.0, "highest_NQR_line_MHz": 4.06}, "La2": {"Vzz_1e21_V_per_m2": 5.35, "asymmetry": 0.31, "isotope": "139La", "quadrupole_coupling_size_MHz": 26.6, "highest_NQR_line_MHz": 5.65}, "La3": {"Vzz_1e21_V_per_m2": -9.32, "asymmetry": 0.69, "isotope": "139La", "quadrupole_coupling_size_MHz": 46.4, "highest_NQR_line_MHz": 9.44}, "Ni": {"Vzz_1e21_V_per_m2": 6.19, "asymmetry": 0.5, "isotope": "61Ni", "quadrupole_coupling_size_MHz": 24.2, "highest_NQR_line_MHz": 12.6}, "In": {"Vzz_1e21_V_per_m2": -2.28, "asymmetry": 0.58, "Vzz_axis": "at 30° to its shortest bond (to La)", "isotope": "115In", "quadrupole_coupling_size_MHz": 42.6, "highest_NQR_line_MHz": 6.91}}}, "ground_state": {"method": "r²SCAN", "program": "our DFT code", "energy_above_hull_meV_per_atom": 41, "magnetic_order": "ferromagnetic", "kind_of_order_is_decided_in_this_method": false}, "notes_on_the_results": {"notes": ["By Löwdin's projections, In's p orbital along the axis of Vzz holds 0.79 electrons, and the two across it 0.80 each on average. These counts move charge from anions to cations, so they compare only between sites with like neighbours, and to about 0.03 electron. In our tests an imbalance of under 0.2 electron followed the gradient poorly.", "The remaining notes are on the crystal's structure and ground state.", "The magnetic order is undecided, since a rougher run with opposed spins, which are slight within the atomic spheres, ended near or below parallel spins and wasn't followed up. DFT often gives a metal weak moments that the real one lacks, so this one's may not be real."]}, "run_times": {"this_property": ["Our DFT code, r²SCAN single point with electric field gradients, 2 runs (12 atoms, spin-polarised): 96 s (270 k-points) and 2.8 min (528 k-points) on 16 vCPUs (AMD EPYC).", "Our DFT code, r²SCAN single point (12 atoms, 270 k-points, spin-polarised): 2.4 min on 16 vCPUs (AMD EPYC).", "Together these used 1.8 vCPU-hours."]}}